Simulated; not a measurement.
{"formula": "Ca3Tm2UN6", "space_group": "C2/m", "property": "Bader charges", "method": {"name": "r²SCAN, with Bader's analysis of the density", "program": "our DFT code", "known_error": "In our tests on ten compounds of lanthanides with 4f in the core, our DFT code's charge on the lanthanide was 0.03 to 0.08 e higher than VASP's, and no other element's differed by more."}, "notes": ["A Bader charge is not an oxidation state: in a salt it's usually smaller, and in an alloy it also counts how the atoms share the space.", "Our own script averages the atoms' charges, and gives any maximum of the density on a bond between two like atoms of a non-metal or metalloid to those atoms.", "The values leave out spin–orbit coupling.", "The remaining notes are on the crystal's structure and ground state.", "Tm is calculated as trivalent, with its 4f electrons held in the core, so their moment and levels are left out. Its PAW file is pslibrary's, regenerated with an added f projector that was set by agreement with VASP.", "Tm's empty 4f level may really lie below the conduction band, and narrow the gap.", "In our tests against measurement, r²SCAN bound U₂N₃ too strongly, by 0.12 to 0.15 eV per atom, though it had UN's formation energy right.", "The gap in r²SCAN is typically 20 to 30% too narrow, by our tests.", "With spin–orbit coupling a gap in r²SCAN is usually too narrow, so it needn't be nearer the real one than the gap without.", "The ground state's values with spin–orbit coupling are our DFT code's without it, plus the changes that VASP finds in r²SCAN, since our DFT code can't add it with our PAW files that hold 4f electrons in the core."], "caution": "The crystal's structure or ground state is in some doubt; see the notes after the results.", "structure": {"cell": {"a": 5.931, "b": 10.278, "c": 5.994, "beta": 109.27}, "sites": [["Ca", "2a", 0, 0, 0], ["Ca", "4g", 0, 0.3318, 0], ["Tm", "4h", 0, 0.1667, 0.5], ["U", "2d", 0, 0.5, 0.5], ["N", "4i", 0.2596, 0, 0.7143], ["N", "8j", 0.23, 0.3428, 0.7188]], "relaxed_in": "r²SCAN", "starting_structure": "a calculated one from the Alexandria database"}, "values": {"mean_charges_e": {"Ca": 1.45, "Tm": 1.95, "U": 2.45, "N": -1.78}, "mean_basin_volumes_Å3": {"Ca": 12.2, "Tm": 12.9, "U": 15.0, "N": 15.8}}, "ground_state": {"method": "r²SCAN", "program": "our DFT code", "energy_above_hull_meV_per_atom": 0, "magnetic_order_without_4f_moments": "none"}, "notes_on_the_results": {"notes": ["The remaining notes are on the crystal's structure and ground state.", "The ground state's band edges weren't searched for again with spin–orbit coupling, so its gap with that may be too wide."]}, "run_times": {"this_property": ["Our DFT code, r²SCAN single point with Bader charges (12 atoms, 240 k-points): 43 s on 4 vCPUs (Intel Xeon)."]}}